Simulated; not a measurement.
{"formula": "Ba2SrIr3O12", "space_group": "Cm", "property": "electric field gradients and quadrupole couplings", "method": {"name": "r²SCAN", "program": "our DFT code", "known_error": "In our tests on 74 crystals, none a known magnet or with a U, 83 quadrupole couplings lay typically 10% from the measured ones, but small ones can be far off, and in four salts with nearly degenerate d orbitals Fe's Mössbauer splittings were mostly 1.6 to 3 times too large."}, "notes": ["The gradients are for atoms at rest. Vzz is the tensor's principal value of largest size. A coupling is the size of eQVzz/h, for the isotope's tabulated quadrupole moment Q (Stone, IAEA, INDC(NDS)-0833, 2021). A site's number counts its element's sites in the structure's order. The gradients are calculated with harder PAW data than usual, which can change the gradients at elements other than Ir by about a tenth.", "Spin–orbit coupling is left out, which can move the gradients at and beside Ir. In our tests it moved some heavy elements' by next to nothing, and Bi's in Bi₂Se₃ by over half.", "The gradients are those of the magnetic state, whose order, uneven filling of the orbitals or slight distortion can give a site a gradient or an asymmetry that the structure's symmetry forbids. Where it makes a site's atoms differ, the largest is given. An NQR line leaves out the hyperfine field of that order, which would split it.", "The remaining notes are on the crystal's structure and ground state.", "The crystal's structure is within 0.1 Å of space group C2/m.", "Without a U, r²SCAN can turn an insulating oxide or halide with moments into a metal.", "The magnetic orders were compared without spin–orbit coupling, which is strong on Ir, and can change which is lowest.", "r²SCAN can give a metal moments that are too large, or that the real one lacks, and can choose the wrong order."], "caution": "Some of these results are doubtful; see the notes after them.", "structure": {"cell": {"a": 12.23, "b": 7.218, "c": 6.731, "beta": 123.08}, "sites": [["Ba", "2a", 0, 0, 0], ["Ba", "2a", 0.2471, 0, 0.8291], ["Sr", "2a", 0.6228, 0, 0.4138], ["Ir", "2a", 0.6236, 0, 0.9153], ["Ir", "4b", 0.3735, 0.25, 0.4165], ["O", "2a", 0.2987, 0, 0.3315], ["O", "2a", 0.4797, 0, 0.9218], ["O", "2a", 0.7677, 0, 0.9101], ["O", "2a", 0.9485, 0, 0.5018], ["O", "4b", 0.0567, 0.3044, 0.6739], ["O", "4b", 0.1892, 0.305, 0.1595], ["O", "4b", 0.3195, 0.2752, 0.6261], ["O", "4b", 0.425, 0.2269, 0.2033]], "relaxed_in": "r²SCAN", "starting_structure": "a calculated one from the Alexandria database"}, "values": {"sites": {"Ba1": {"Vzz_1e21_V_per_m2": 12.1, "asymmetry": 0.8, "isotope": "137Ba", "quadrupole_coupling_size_MHz": 69.1, "highest_NQR_line_MHz": 38.1}, "Ba2": {"Vzz_1e21_V_per_m2": 12.4, "asymmetry": 0.71, "isotope": "137Ba", "quadrupole_coupling_size_MHz": 70.7, "highest_NQR_line_MHz": 38.2}, "Sr": {"Vzz_1e21_V_per_m2": -2.71, "asymmetry": 0.26, "isotope": "87Sr", "quadrupole_coupling_size_MHz": 20.0, "highest_NQR_line_MHz": 3.31}, "O1": {"Vzz_1e21_V_per_m2": 8.98, "asymmetry": 0.21, "isotope": "17O", "quadrupole_coupling_size_MHz": 5.56, "highest_NQR_line_MHz": 1.65}, "O2": {"Vzz_1e21_V_per_m2": 5.68, "asymmetry": 0.31, "isotope": "17O", "quadrupole_coupling_size_MHz": 3.52, "highest_NQR_line_MHz": 1.04}, "O3": {"Vzz_1e21_V_per_m2": 6.21, "asymmetry": 0.25, "isotope": "17O", "quadrupole_coupling_size_MHz": 3.84, "highest_NQR_line_MHz": 1.14}, "O4": {"Vzz_1e21_V_per_m2": 9.07, "asymmetry": 0.16, "isotope": "17O", "quadrupole_coupling_size_MHz": 5.62, "highest_NQR_line_MHz": 1.68}, "O5": {"Vzz_1e21_V_per_m2": 10.1, "asymmetry": 0.42, "isotope": "17O", "quadrupole_coupling_size_MHz": 6.25, "highest_NQR_line_MHz": 1.82}, "O6": {"Vzz_1e21_V_per_m2": 10.4, "asymmetry": 0.5, "isotope": "17O", "quadrupole_coupling_size_MHz": 6.44, "highest_NQR_line_MHz": 1.85}, "O7": {"Vzz_1e21_V_per_m2": 2.82, "asymmetry": 0.55, "isotope": "17O", "quadrupole_coupling_size_MHz": 1.75, "highest_NQR_line_MHz": 0.498}, "O8": {"Vzz_1e21_V_per_m2": 2.67, "asymmetry": 0.77, "isotope": "17O", "quadrupole_coupling_size_MHz": 1.65, "highest_NQR_line_MHz": 0.453}}}, "ground_state": {"method": "r²SCAN", "program": "our DFT code", "energy_above_hull_meV_per_atom": 34, "magnetic_order": "antiferromagnetic", "kind_of_order_is_decided_in_this_method": false}, "notes_on_the_results": {"notes": ["At Ir2, a coarser mesh of k-points changes the gradient by 8%.", "By Löwdin's projections, Ir1's d orbitals hold 6.56 electrons, and dxy + dx²−y² − (dxz + dyz)/2 − dz² is +0.25, with z along the axis of Vzz; Ir2's d orbitals hold 6.67 electrons, and dxy + dx²−y² − (dxz + dyz)/2 − dz² is +0.11, with z along the axis of Vzz. These counts move charge from anions to cations, so they compare only between sites with like neighbours, and to about 0.03 electron. A positive imbalance makes Vzz more positive, but uneven p orbitals, which aren't counted, often outweigh it.", "The gradient at Ir1 and Ir2 is less sure than the known error says. In our repeats of gradients over 0.3 × 10²¹ V/m² that passed our other checks, our DFT code's and VASP's sizes differed by over a quarter at 17 of 48 sites of Ni and 12 of 44 of Ir, against 4% of all others.", "At Ba1, Ba2, Sr, O1, O2, O3, O4, O5, O6, O7 and O8, a coarser mesh of k-points may change the gradient by up to a quarter, or by 0.04 × 10²¹ V/m² where it is small.", "Where the asymmetry is near 1, Vzz's sign and axis say little.", "The remaining notes are on the crystal's structure and ground state.", "The crystal's relaxation began in space group R-3m with 18 atoms in the primitive cell, and didn't keep that symmetry.", "The magnetic order is undecided, since a start with parallel spins from this structure ends lower.", "Against the structure on which the magnetic orders were first compared, the lowest one's relaxation strains the crystal by up to 4.3% and shifts atoms by up to 0.68 Å.", "Relaxed from the crystal's structure, a start with parallel spins ends as low or lower, so the magnetic order is in doubt."]}, "run_times": {"this_property": ["Our DFT code, r²SCAN single point with electric field gradients, 2 runs (36 atoms, spin-polarised, 800 eV cutoff): 3.3 min (108 k-points) and 12 min (240 k-points) on 16 vCPUs (AMD EPYC).", "Our DFT code, r²SCAN single point (36 atoms, 256 k-points, spin-polarised): 2.5 min on 16 vCPUs (AMD EPYC).", "Together these used 4.8 vCPU-hours."]}}